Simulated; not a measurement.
{"formula": "DySI", "space_group": "Pmmn", "property": "surface energy and band edges", "of": {"face": "(0 1 3)", "termination": "I, with S at 0.98 Å and Dy at 1.91 Å beneath it as cut"}, "method": {"name": "r²SCAN+rVV10 on a slab, with HSE06 for the band edges that are marked so", "program": "our DFT code", "known_error": "In our tests on ten faces, ionisation energies were on average 0.4 eV off in HSE06 and 0.8 in r²SCAN, and up to 1.1 and 1.7 too low (MgO), and seven faces' affinities 0.3 and 0.4 eV off on average, and up to 0.9 and 1.2; the surface energy is untested."}, "notes": ["Layers, chains or molecules can stay where the learned potential left them, with forces under the limit, so the outer atoms' moves are unsure.", "The cut isn't flat, but goes round some atoms.", "The cut breaks 2.6 Dy–S (2.70 Å) bonds per nm², for the two new faces together.", "The band edges leave out the 4f levels of Dy, which may really lie in the gap and set the ionisation energy or the affinity.", "The slab is bare and stoichiometric. A learned potential (PET-OMat) chose its cut and starting positions, from which r²SCAN+rVV10 relaxed it, with its middle held. A reconstruction may have been missed.", "The remaining notes are on the crystal's structure and ground state.", "Dy is calculated as trivalent, with its 4f electrons held in the core, so their moment and levels are left out. Its PAW file is pslibrary's, regenerated with an added f projector that was set by agreement with VASP.", "The gap in r²SCAN+rVV10 is usually too narrow, but the 4f levels that are left out, above all Pr's and Tb's, can really lie inside a wide gap, and make the real one narrower still.", "With spin–orbit coupling a gap in r²SCAN+rVV10 is usually too narrow, so it needn't be nearer the real one than the gap without.", "The ground state's values with spin–orbit coupling are our DFT code's without it, plus the changes that VASP finds in r²SCAN, since our DFT code can't add it with our PAW files that hold 4f electrons in the core."], "caution": "The crystal's structure or ground state is in some doubt; see the notes after the results.", "values": {"surface_energy_J_per_m2": 0.28, "ionisation_energy_eV": 6.71, "electron_affinity_eV": 3.78, "ionisation_energy_hse06_eV": 7.05, "electron_affinity_hse06_eV": 3.57, "gap_at_face_eV": 2.93, "tensile_surface_stress_averaged_over_directions_N_per_m": 0.0, "outer_atoms_move_out_from_slab_middle_A": {"I": -0.05}}, "structure": {"origin_choice": 2, "cell": {"a": 4.158, "b": 5.33, "c": 9.15}, "sites": [["Dy", "2a", 0.25, 0.25, 0.1219], ["S", "2b", 0.25, 0.75, 0.0717], ["I", "2b", 0.25, 0.75, 0.6379]], "relaxed_in": "r²SCAN+rVV10", "starting_structure": "a calculated one from the Materials Project", "slab": {"atoms": 42, "thickness_A": 18.5, "surface_cell": {"a": 4.16, "b": 18.42, "gamma": 90.0}}}, "ground_state": {"method": "r²SCAN+rVV10", "program": "our DFT code", "energy_above_hull_meV_per_atom": 0, "magnetic_order_without_4f_moments": "none"}, "notes_on_the_results": {"notes": ["The values leave out spin–orbit coupling, which takes the crystal's gap from 2.93 to 2.75 eV, and can move both band edges.", "Another cut of this face gives 0.29 J/m².", "The remaining notes are on the crystal's structure and ground state.", "The ground state's band edges weren't searched for again with spin–orbit coupling, so its gap with that may be too wide."]}, "run_times": {"this_property": ["The learned potential PET-OMat, first guess at the structure, which DFT may not use (6 atoms): 11 s on 4 vCPUs (AMD EPYC).", "The learned potential PET-OMat, screening and relaxations of candidate slabs, 2 runs (at most 128 atoms): 50 s (1 face) and 85 s (12 faces) on 16 vCPUs (AMD EPYC).", "Our DFT code, r²SCAN+rVV10 relaxation in a fixed cell, 6 runs (cell with vacuum): from 6 s (12 atoms, 16 k-points, 4 steps) to 75 s (42 atoms, 4 k-points, 4 steps) on 16 vCPUs (Intel Xeon), summing to 4.2 min.", "Our DFT code, r²SCAN+rVV10 single point, 7 runs: from 10 s (6 atoms, 60 k-points) to 47 s (30 atoms, 3 k-points, cell with vacuum) on 4 vCPUs (Intel Xeon), summing to 3.0 min.", "Our DFT code, r²SCAN+rVV10 single point, 4 runs (10 k-points, cell with vacuum): from 18 s (42 atoms) to 39 s (30 atoms) on 16 vCPUs, summing to 2.1 min.", "Our DFT code, r²SCAN+rVV10 single point with band energies, 3 runs (cell with vacuum): from 23 s (18 atoms, 20 k-points, bands at 33 k-points) to 75 s (42 atoms, 10 k-points, bands at 15 k-points) on 16 vCPUs (Intel Xeon), summing to 2.7 min.", "Our DFT code, r²SCAN+rVV10 single point with band energies, 2 runs (6 atoms, bands at 1 k-point): 7 s (40 k-points) and 8 s (64 k-points) on 4 vCPUs (Intel Xeon).", "Our DFT code, HSE06 single point with band energies (6 atoms, 64 k-points, bands at 4 k-points): 85 s on 16 vCPUs (AMD EPYC).", "Our DFT code, HSE06 single point, 3 runs (cell with vacuum): from 2.5 min (12 atoms, 9 k-points) to 23 min (30 atoms, 3 k-points) on 16 vCPUs (Intel Xeon), summing to 38 min.", "Together these used 14 vCPU-hours.", "These runs were for 3 cuts of its faces together."]}}